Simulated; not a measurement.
{"formula": "Cu2HgMnS4", "space_group": "I-42m", "property": "electric field gradients and quadrupole couplings", "method": {"name": "r²SCAN", "program": "dft", "known_error": "These runs use the DFT code's usual PAW data, as the ground state did."}, "notes": ["The gradients are for atoms at rest. Vzz is the tensor's principal value of largest size. A coupling is the size of eQVzz/h, for the isotope's tabulated quadrupole moment Q (Stone, IAEA, INDC(NDS)-0833, 2021).", "Spin–orbit coupling is left out, which can move the gradients at and beside Hg. In our tests it moved some heavy elements' by next to nothing, and Bi's in Bi₂Se₃ by over half.", "We haven't compared a gradient at Hg with measurement, so the known error doesn't cover it.", "The gradients are those of the magnetic state, whose order, uneven filling of the orbitals or slight distortion can give a site a gradient or an asymmetry that the structure's symmetry forbids. Where it makes a site's atoms differ, the largest is given. An NQR line leaves out the hyperfine field of that order, which would split it.", "The remaining notes are on the crystal's structure and ground state.", "Without a U, r²SCAN can turn an insulating sulfide or selenide with moments into a metal, as r²SCAN did GaV₄S₈ in our tests, though most such metals had no gap in HSE06 either.", "r²SCAN can give a metal moments that are too large, or that the real one lacks, and can choose the wrong order."], "caution": "Some of these results are doubtful; see the notes after them.", "values": {"sites": {"Cu": {"Vzz_1e21_V_per_m2": -0.62, "asymmetry": 0.0, "isotope": "63Cu", "quadrupole_coupling_size_MHz": 3.3, "highest_NQR_line_MHz": 1.65}, "Hg": {"Vzz_1e21_V_per_m2": 2.03, "asymmetry": 0.0, "Vzz_axis": "along c", "isotope": "201Hg", "quadrupole_coupling_size_MHz": 19.0, "highest_NQR_line_MHz": 9.5}, "Mn": {"Vzz_1e21_V_per_m2": -2.24, "asymmetry": 0.0, "isotope": "55Mn", "quadrupole_coupling_size_MHz": 17.9, "highest_NQR_line_MHz": 5.37}, "S": {"Vzz_1e21_V_per_m2": 3.24, "asymmetry": 0.11, "isotope": "33S", "quadrupole_coupling_size_MHz": 5.43, "highest_NQR_line_MHz": 2.72}}}, "structure": {"cell": {"a": 5.426, "c": 10.763}, "sites": [["Cu", "4d", 0, 0.5, 0.25], ["Hg", "2a", 0, 0, 0], ["Mn", "2b", 0, 0, 0.5], ["S", "8i", 0.2284, 0.2284, 0.3624]], "relaxed_in": "r²SCAN", "starting_structure": "a calculated one from the Alexandria database"}, "ground_state": {"method": "r²SCAN", "program": "dft", "energy_above_hull_meV_per_atom": 33, "magnetic_order": "ferrimagnetic"}, "notes_on_the_results": {"notes": ["At Cu, Mn and S, a coarser mesh of k-points may change the gradient by up to a quarter, or by 0.04 × 10²¹ V/m² where it is small."]}, "run_times": {"this_property": ["r²SCAN single point with electric field gradients (8 atoms, 15×15×15 k-mesh, spin-polarised): 3.8 min on 16 vCPUs (Intel Xeon).", "r²SCAN single point with electric field gradients on a coarser k-mesh as a check (8 atoms, 1,152 k-points, spin-polarised): 5.2 min on 4 vCPUs (Intel Xeon).", "Together these used 82 vCPU-minutes."]}}